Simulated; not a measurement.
{"formula": "LuNbO4", "space_group": "P2/c", "property": "orbital make-up of the electronic states", "method": {"name": "r²SCAN, with Löwdin's projections of the states", "program": "our DFT code", "known_error": "In our tests on 61 crystals, our DFT code and VASP agreed within 0.05 eV on a centre and 1 point on a share nine times in ten, but another choice of orbitals often changes a share by 10 to 60% of itself, and typically moves a centre by 0.1 eV, or by 0.3 for an early metal's d and 0.7 for a metal's p."}, "notes": ["Our DFT code projects the states on free atoms' orbitals, made orthogonal by Löwdin's method, and our own script averages over energy, so counts and shares are approximate.", "A shell's centre is the mean energy of the middle 80% of its filled states, over all its element's atoms, and its marks are the means around their 10% and 90% points. Its count includes its share of the bonds, so a formally empty shell has one too.", "What a shell has below the lowest energy that is counted, as in the 2s bands of N, O and F, is left out, so its count can be short.", "Energies are from the valence-band top, and states are counted down to −12 eV. A shell may have gaps between its marks, so its centre is a mean and needn't be a level. Weight in a distant band can pull a mark far out, and the centre too.", "The shares of the highest filled and the lowest empty state are means over any states that are degenerate with them. Those within 0.3 eV can differ, since a flatter band nearby can outweigh that state.", "The rest of the states lies in shells that aren't named, such as most elements' outer s, or in no orbital, as between the atoms. Most metals' empty p shells aren't projected on, so their neighbours' counts and shares take in part of that weight.", "The d shell of Lu is wide enough to take in part of the neighbours' states, so its weight in the filled states can be too high.", "r²SCAN puts Lu's filled 4f levels too high, so their centre is too shallow, and their share of the highest filled states can be too high.", "These states are calculated without spin–orbit coupling, which would split Lu 4f.", "The remaining notes are on the crystal's structure and ground state.", "In a wide-gap oxide of Ti, V, Nb, Ta, Mo or W, the gap in r²SCAN is typically 0 to 15% below the measured edge of absorption, by our tests."], "structure": {"cell": {"a": 5.051, "b": 5.358, "c": 5.246, "beta": 95.29}, "sites": [["Lu", "2e", 0, 0.2409, 0.25], ["Nb", "2f", 0.5, 0.7088, 0.25], ["O", "4g", 0.2503, 0.0744, 0.5891], ["O", "4g", 0.2605, 0.4403, 0.9799]], "relaxed_in": "r²SCAN", "starting_structure": "a calculated one from the Materials Project"}, "values": {"filled_shells": {"Lu 5d": {"electrons_per_atom": 1.1, "centre_eV": -3.07, "lower_mark_eV": -4.6, "upper_mark_eV": -1.0}, "Lu 4f": {"electrons_per_atom": 14.0, "centre_eV": -1.72, "lower_mark_eV": -2.2, "upper_mark_eV": -1.2}, "Nb 4d": {"electrons_per_atom": 2.5, "centre_eV": -3.68, "lower_mark_eV": -4.8, "upper_mark_eV": -1.6}, "O 2p": {"electrons_per_atom": 4.9, "centre_eV": -2.34, "lower_mark_eV": -4.4, "upper_mark_eV": -0.6}}, "shares_within_0.3_eV_of_the_valence_band_top_percent": {"O 2p": 91, "Lu 4f": 5, "Lu 5d": 1, "Nb 4d": 1, "the rest": 2}, "shares_within_0.3_eV_of_the_conduction_band_bottom_percent": {"Nb 4d": 75, "O 2p": 16, "Lu 5d": 6, "the rest": 4}, "shares_of_the_highest_filled_state_percent": {"O 2p": 94, "Lu 4f": 4, "Lu 5d": 1, "the rest": 2}, "shares_of_the_lowest_empty_state_percent": {"Nb 4d": 76, "O 2p": 11, "Lu 5d": 10, "the rest": 3}}, "ground_state": {"method": "r²SCAN", "program": "our DFT code", "energy_above_hull_meV_per_atom": 0, "magnetic_order": "none"}, "run_times": {"this_property": ["Our DFT code, r²SCAN single point with density of states (12 atoms, 5×5×5 k-mesh, 11×11×11 k-mesh for the density of states): 15 s on 16 vCPUs (AMD EPYC)."]}}